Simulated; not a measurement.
{"material": "amorphous SiO₂/largely crystalline HfO₂ with an oxide layer of 50% Ge and 50% Sr, at 3.6×10¹⁴ cations/cm²", "family": "thinner and thicker dipole layers between amorphous silica and largely crystalline hafnia", "design": {"dopant": "Sr", "codopant": "Ge", "share": 50, "cations": 4}, "added_cations_1e14_per_cm2": {"Ge": 1.81, "Sr": 1.81}, "method": "Learned potentials made this structure. NEP89 quenched the two films, and PET-MAD relaxed them, and then, with every mass set to 25 u, melted the middle of the stack at 5000 K, held it at 3200 K for 4.5 ps, cooled it to 1400 K in 9 ps and then to 100 K, and relaxed it. r²SCAN at 500 eV (PAW, Γ point, dipole correction) then relaxed it for up to 12 steps, towards 0.12 eV/Å. Atoms tagged 0 stayed where the potentials put them, and those tagged 2 moved as one body. The undoped stacks' and crystalline oxides' values were calculated beforehand in the DFT code, with the same PAW files. A threshold shift is the vacuum step of a blank, which is the same stack with a layer of HfO₂, less this stack's. The blank's layer has as many cations as this one. What HSE06 adds to the blank is taken from a blank with eight. No cell was tested for whether bonds still join the silica to the hafnia.", "check_against_measurements": "At this dose the method failed its check. With La, Al and Y, mean shifts from the blank were 0.165 V off, where predicting no shift gives 0.166, though the three came out in the measured order. From the stack with no layer, which wasn't the check's zero, they were 0.05 V off. The measured values were interpolated or scaled from other doses, and the other elements and quantities are unchecked at this one. No measured shift was compared for Ge. Measured with Sr alone, in other stacks: the most negative of five caps of unknown dose (Kirsch et al., Applied Physics Letters, 2008), whose shifts were 0.25 to 0.6 V in size (Sivasubramani et al., VLSI Symposium 2007).", "limits": "There is no silicon channel, gate metal or fixed charge, and the layer was put at the interface by hand. The potentials have no explicit long-range electrostatics. PET-MAD's energies favour large dipoles more than r²SCAN's do, so it probably exaggerates differences between layers. The slab's free faces can set its gap. The melt's height is fixed by an assumed volume for each oxide, which the added thickness mostly repeats.", "note": "This is one small glass. Its step scatters from glass to glass by 0.6 to 1.2 V, depending on the layer, so only the mean of many is a prediction. A state's shares are as the DFT code divides it among the atoms, and another division would give other shares.", "zero_of_the_shifts": "The blank only adds HfO₂ to HfO₂, which should shift nothing, yet its vacuum step lies 0.21 ± 0.05 V from that of the stack with no layer, for an unknown cause. So the zero of these shifts is unsure by about that much, and those from the blank were mostly more negative than the measured ones.", "threshold_shift_of_all_cells_V": {"mean": -0.44, "standard_error": 0.072, "cells": 128, "mean_from_the_stack_with_no_layer": -0.226}, "r2SCAN": {"vacuum_step_hafnia_less_silica_eV": -2.241, "slab_gap_eV": 3.499, "highest_filled_state_shares": {"Si": 0.0, "O": 0.95, "Hf": 0.04, "Sr": 0.0, "Ge": 0.01}, "lowest_empty_state_shares": {"Si": 0.0, "O": 0.39, "Hf": 0.61, "Sr": 0.0, "Ge": 0.0}, "threshold_shift_V": 1.079, "largest_force_left_eV_per_angstrom": 0.119, "dopants": {"Ge": {"effective_coordination_number": 3.98, "oxygen_bond_angstrom": 1.756, "share_of_its_oxygens_on_Si": 0.25, "share_of_its_oxygens_on_Hf": 0.75}, "Sr": {"effective_coordination_number": 4.95, "oxygen_bond_angstrom": 2.587, "share_of_its_oxygens_on_Si": 0.6, "share_of_its_oxygens_on_Hf": 0.7}}, "Si_O_Si_bridges": 41, "oxygens_on_one_Si": 14, "O_O_bonds": 0}, "structure_from_the_learned_potentials": {"cell_angstrom": [10.5, 10.5, 28.0], "elements": "Si Si O O Si O O Si O Si Si Si O O O O Si Si O O O O Si O O O O O Si O Si O O O O O Si O Si O Si O O O O O O O O O Si O Si Si Si Si O Si O O O O O Si Si O O O O O O Si O Hf O Hf O O O O O O O O O Hf O Hf Hf O O O O O O Hf Hf O Hf Hf O O O O O O Hf Hf O Hf Hf Hf O O Hf O Hf O O Hf O Hf O O Hf Hf O Hf O O O O O O Hf O O O O Hf O Hf O O O Sr Ge O Sr Ge O O O O", "tags": "0110000100011010001011010101101001010110101110000001011100011110110101012221211111212112122112121111211222211121222122222222121122211122112211111111111111", "positions_angstrom": [[4.136, 7.156, 6.355], [6.685, 0.012, 13.557], [7.837, 3.043, 11.353], [8.192, 3.64, 8.673], [0.783, 10.255, 6.007], [3.46, 0.611, 9.039], [5.888, 6.121, 8.574], [4.119, 6.331, 11.677], [10.328, 5.417, 7.952], [1.398, 2.364, 6.501], [1.23, 7.497, 5.926], [9.395, 5.724, 15.581], [3.494, 8.909, 13.198], [1.045, 3.868, 6.077], [2.799, 2.771, 10.241], [9.166, 0.664, 8.872], [3.33, 0.616, 7.432], [4.938, 7.411, 8.97], [5.179, 6.38, 12.893], [4.761, 0.127, 6.892], [6.124, 3.365, 13.264], [10.394, 7.001, 11.959], [5.347, 4.935, 7.552], [1.73, 8.762, 11.251], [4.253, 4.158, 8.461], [7.254, 9.059, 13.196], [7.31, 9.97, 7.108], [1.38, 6.521, 9.865], [2.367, 9.703, 12.41], [4.71, 5.647, 6.236], [8.778, 3.646, 10.176], [0.608, 2.029, 7.882], [0.932, 1.259, 5.372], [1.082, 0.693, 10.075], [3.703, 7.352, 7.914], [4.164, 4.871, 11.017], [5.804, 9.42, 7.176], [5.389, 2.7, 10.582], [9.138, 6.661, 10.951], [8.168, 1.87, 6.727], [10.476, 1.509, 9.267], [9.794, 10.191, 6.603], [7.777, 0.736, 14.595], [6.569, 0.97, 12.252], [2.577, 6.477, 12.196], [0.265, 6.257, 5.483], [1.03, 7.616, 7.556], [5.348, 8.243, 6.108], [2.071, 10.156, 7.025], [5.714, 8.797, 8.68], [7.937, 3.423, 7.1], [10.097, 2.726, 10.236], [8.584, 0.428, 7.35], [2.618, 1.156, 10.295], [4.164, 3.628, 10.022], [1.392, 7.188, 11.35], [6.418, 3.913, 6.923], [10.377, 4.962, 6.39], [2.784, 7.264, 5.498], [4.471, 7.4, 10.508], [0.635, 2.256, 17.888], [9.261, 5.08, 10.658], [9.999, 4.209, 15.62], [0.256, 6.779, 8.721], [6.349, 2.559, 11.904], [9.469, 7.395, 9.502], [2.973, 2.084, 6.802], [1.134, 10.114, 13.399], [0.846, 8.879, 5.156], [7.724, 6.945, 11.585], [8.918, 4.305, 6.145], [7.544, 0.696, 16.24], [3.489, 0.382, 22.78], [10.109, 7.379, 21.317], [5.975, 2.13, 21.016], [8.222, 5.274, 18.774], [5.973, 5.629, 21.024], [4.463, 7.259, 19.145], [6.151, 1.458, 16.651], [9.748, 4.057, 19.192], [3.176, 7.159, 15.405], [2.78, 10.195, 15.761], [0.724, 9.128, 21.024], [7.38, 3.506, 18.535], [0.721, 5.63, 21.03], [1.328, 3.29, 16.218], [4.868, 5.449, 17.181], [2.196, 2.13, 22.408], [6.996, 7.146, 13.44], [8.737, 3.878, 22.785], [8.698, 2.135, 20.821], [8.488, 5.885, 16.931], [9.831, 0.19, 19.138], [3.451, 2.137, 20.824], [7.742, 9.704, 16.886], [10.108, 3.88, 21.313], [5.9, 2.017, 18.512], [4.811, 8.93, 17.144], [2.502, 2.125, 18.85], [9.176, 2.118, 18.586], [5.974, 9.129, 21.021], [0.884, 1.842, 14.936], [2.105, 3.94, 19.436], [3.449, 9.128, 20.828], [3.487, 3.879, 22.783], [8.695, 5.629, 20.828], [2.195, 5.628, 22.413], [8.064, 9.227, 18.819], [7.18, 7.328, 18.726], [0.584, 9.345, 18.016], [2.195, 9.128, 22.412], [3.569, 9.164, 18.699], [8.738, 0.382, 22.775], [8.736, 7.379, 22.787], [7.444, 9.128, 22.409], [9.746, 8.044, 18.813], [10.112, 0.38, 21.308], [6.296, 3.878, 22.834], [3.446, 5.629, 20.827], [7.446, 2.13, 22.405], [3.486, 7.379, 22.781], [4.862, 0.38, 21.31], [6.298, 0.381, 22.834], [1.046, 3.878, 22.84], [3.39, 5.246, 18.679], [7.444, 5.628, 22.412], [0.138, 9.838, 16.173], [5.77, 7.177, 17.264], [1.049, 0.38, 22.835], [1.046, 7.382, 22.844], [6.296, 7.38, 22.837], [2.183, 4.616, 14.841], [7.374, 0.746, 19.025], [8.716, 1.733, 16.695], [4.858, 3.879, 21.309], [8.698, 9.126, 20.826], [4.718, 3.669, 19.2], [1.864, 5.317, 17.279], [0.724, 2.131, 21.021], [4.859, 7.377, 21.311], [4.574, 0.569, 19.166], [4.165, 8.945, 15.062], [5.957, 7.417, 15.265], [3.11, 2.721, 17.07], [8.365, 5.899, 14.326], [4.635, 4.656, 14.756], [1.235, 0.125, 15.07], [2.066, 8.058, 18.094], [8.811, 2.889, 13.972], [1.84, 6.147, 15.705], [5.392, 10.373, 14.461], [0.185, 6.742, 15.506], [3.045, 0.515, 11.703], [2.031, 0.068, 18.793]]}, "structure_after_r2SCAN": {"cell_angstrom": [10.5, 10.5, 28.0], "elements": "Si Si O O Si O O Si O Si Si Si O O O O Si Si O O O O Si O O O O O Si O Si O O O O O Si O Si O Si O O O O O O O O O Si O Si Si Si Si O Si O O O O O Si Si O O O O O O Si O Hf O Hf O O O O O O O O O Hf O Hf Hf O O O O O O Hf Hf O Hf Hf O O O O O O Hf Hf O Hf Hf Hf O O Hf O Hf O O Hf O Hf O O Hf Hf O Hf O O O O O O Hf O O O O Hf O Hf O O O Sr Ge O Sr Ge O O O O", "tags": "0110000100011010001011010101101001010110101110000001011100011110110101012221211111212112122112121111211222211121222122222222121122211122112211111111111111", "positions_angstrom": [[4.136, 7.156, 6.355], [6.654, 0.252, 13.408], [7.853, 3.185, 11.333], [8.192, 3.64, 8.673], [0.783, 10.255, 6.007], [3.46, 0.611, 9.039], [5.888, 6.121, 8.574], [4.081, 6.355, 11.707], [10.328, 5.417, 7.952], [1.398, 2.364, 6.501], [1.23, 7.497, 5.926], [9.473, 6.151, 15.408], [3.213, 9.015, 13.301], [1.045, 3.868, 6.077], [2.789, 2.796, 10.23], [9.166, 0.664, 8.872], [3.33, 0.616, 7.432], [4.938, 7.411, 8.97], [5.13, 6.435, 12.928], [4.761, 0.127, 6.892], [6.118, 3.392, 13.196], [10.36, 7.036, 11.959], [5.347, 4.935, 7.552], [1.623, 8.826, 11.235], [4.253, 4.158, 8.461], [7.215, 9.287, 13.157], [7.31, 9.97, 7.108], [1.369, 6.534, 9.877], [2.194, 9.819, 12.375], [4.71, 5.647, 6.236], [8.807, 3.73, 10.146], [0.608, 2.029, 7.882], [0.932, 1.259, 5.372], [1.067, 0.732, 10.081], [3.703, 7.352, 7.914], [4.078, 4.895, 11.044], [5.804, 9.42, 7.176], [5.407, 2.805, 10.5], [9.097, 6.763, 10.942], [8.168, 1.87, 6.727], [10.46, 1.536, 9.265], [9.794, 10.191, 6.603], [7.659, 1.08, 14.452], [6.604, 1.065, 12.022], [2.545, 6.574, 12.21], [0.265, 6.257, 5.483], [1.03, 7.616, 7.556], [5.348, 8.243, 6.108], [2.071, 10.156, 7.025], [5.714, 8.797, 8.68], [7.937, 3.423, 7.1], [10.107, 2.785, 10.217], [8.584, 0.428, 7.35], [2.609, 1.187, 10.271], [4.131, 3.681, 10.016], [1.353, 7.237, 11.344], [6.418, 3.913, 6.923], [10.377, 4.962, 6.39], [2.784, 7.264, 5.498], [4.466, 7.399, 10.512], [0.418, 2.756, 17.7], [9.229, 5.176, 10.633], [10.006, 4.615, 15.326], [0.256, 6.779, 8.721], [6.365, 2.661, 11.801], [9.477, 7.448, 9.481], [2.973, 2.084, 6.802], [0.947, 10.399, 13.266], [0.846, 8.879, 5.156], [7.694, 7.094, 11.584], [8.918, 4.305, 6.145], [7.353, 1.207, 16.07], [3.145, 0.876, 22.637], [9.765, 7.873, 21.174], [5.631, 2.624, 20.874], [8.008, 5.786, 18.567], [5.628, 6.123, 20.881], [4.123, 7.719, 18.98], [5.941, 2.008, 16.428], [9.476, 4.513, 19.087], [3.192, 7.672, 15.756], [2.639, 10.729, 15.587], [0.379, 9.622, 20.881], [7.129, 4.01, 18.298], [0.377, 6.124, 20.887], [1.202, 3.694, 16.038], [4.652, 5.721, 17.071], [1.852, 2.624, 22.266], [6.856, 7.388, 13.401], [8.393, 4.372, 22.642], [8.354, 2.629, 20.678], [8.766, 6.289, 16.867], [9.516, 0.696, 18.999], [3.107, 2.631, 20.682], [7.562, 10.245, 16.764], [9.764, 4.374, 21.171], [5.634, 2.516, 18.35], [4.622, 9.5, 17.095], [2.273, 2.559, 18.711], [8.936, 2.624, 18.42], [5.629, 9.623, 20.878], [0.722, 2.232, 14.739], [1.851, 4.384, 19.282], [3.105, 9.622, 20.685], [3.143, 4.373, 22.64], [8.351, 6.122, 20.685], [1.851, 6.122, 22.27], [7.703, 9.664, 18.651], [6.872, 7.724, 18.388], [0.256, 9.821, 17.908], [1.85, 9.622, 22.269], [3.254, 9.653, 18.551], [8.393, 0.876, 22.632], [8.392, 7.873, 22.644], [7.1, 9.622, 22.266], [9.4, 8.522, 18.722], [9.768, 0.874, 21.165], [5.952, 4.372, 22.691], [3.102, 6.122, 20.684], [7.102, 2.624, 22.262], [3.142, 7.872, 22.639], [4.517, 0.874, 21.167], [5.954, 0.875, 22.692], [0.702, 4.372, 22.698], [3.115, 5.685, 18.539], [7.1, 6.122, 22.269], [-0.048, 10.288, 16.032], [5.304, 7.565, 17.067], [0.704, 0.874, 22.692], [0.702, 7.875, 22.701], [5.952, 7.874, 22.694], [2.328, 4.975, 14.764], [7.049, 1.235, 18.86], [8.498, 2.276, 16.512], [4.514, 4.373, 21.166], [8.354, 9.62, 20.683], [4.435, 4.115, 19.09], [1.655, 5.697, 17.104], [0.38, 2.625, 20.878], [4.514, 7.871, 21.168], [4.238, 1.105, 19.017], [4.065, 9.454, 15.002], [5.807, 7.959, 15.18], [2.99, 3.082, 16.926], [8.28, 6.321, 14.32], [4.64, 4.094, 14.968], [1.06, 0.508, 14.902], [1.73, 8.551, 18.019], [8.868, 3.147, 13.792], [1.93, 6.526, 15.549], [5.269, 10.774, 14.201], [0.289, 7.113, 15.171], [3.024, 0.546, 11.683], [1.713, 0.545, 18.648]]}, "run_times": ["melt and quench of 2 cells with the learned potential PET-MAD, 64 runs (154 atoms): 1,842 to 5,367 s each on 4 vCPUs (AMD EPYC, Intel Xeon).", "r²SCAN relaxation, 128 runs (154 atoms): 109 to 813 s each on 16 vCPUs (AMD EPYC, Intel Xeon).", "HSE06 single point, 4 runs (154 atoms): 447 to 645 s each on 16 vCPUs (AMD EPYC)."]}